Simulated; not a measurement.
{"title": "Diffusion of Al through ZrSi₂, by Si vacancies", "series": ["Al in silicides, on a non-metal's site", "Guests in ZrSi₂, on the Si site"], "method": "Plane-wave PAW DFT in our DFT code, in a neutral periodic cell of the ideal crystal, of fixed size, at 0 K, with no zero-point energy or spin–orbit coupling. The learned potential PET-MAD-S 1.6 proposed starting structures, and gives none of the values. r²SCAN relaxed them with quicker settings: a 2×2×2 k-mesh, a smearing of 0.2 eV, coarser grids, larger cores for a host's late metals, and plane waves that fade out around 390 eV. r²SCAN's energies are single points at those structures, on a 5×5×5 mesh (interpolated from a coarser one) with that cutoff at 390 eV and a search for lower electronic and magnetic states, and are extrapolated from a smearing of 0.1 eV to none. PBEsol, RPBE and optB86b-vdW gave single points on the coarse mesh, with spin only where r²SCAN has moments and with those structures stretched to each one's own lattice, and take r²SCAN's correction for the mesh.", "search": "The potential found 30 forms and tried 85 paths between them. r²SCAN then made 17 relaxations, screened the saddles that could matter by single points, and made 8 climbing-image elastic bands, from bent starts. No saddle's vibrations were calculated. The search allows one vacancy, within 5.1 Å of the guest, and at most one host atom on a wrong site, so it leaves out clusters of vacancies. This is diffusion through the perfect lattice, while in a real film grain boundaries are often much faster.", "definitions": "The migration barrier is the highest saddle of the lowest path found on which the guest can travel without end, over the defect's lowest form. The pair has to travel as a whole, so the vacancy must also get round the guest, or leave it and come back. A binding energy is positive where the two attract. The activation energies are the highest saddle over the lone guest on its site, with and without the cost of making the vacancy, and hold at low temperature while few guests are paired. But where a vacancy costs less than the binding energy, most guests on these sites are paired in equilibrium, so the one with equilibrium vacancies counts from the pair, and equals the migration barrier. Clusters aren't allowed for. A guest that prefers another sort of site has to pay that difference too. A removed host atom goes to a reservoir at either of two limits. Each is where the host meets that pure element (hexagonal close-packed Zr; diamond-cubic Si) or, if that comes first, where the other element's vacancies cost nothing. Each method has its own limits, which are named as in r²SCAN. These are outer bounds, which ignore antisites, the host's other compounds and any that the guest would form. A relaxation volume is by how much the defect would swell the crystal at a fixed shape (which the bulk modulus also assumes), and directions are on the conventional cell's three axes.", "known_errors": "Against measurements, the main method's activation energies with equilibrium vacancies, taken at a pure element's chemical potential or midway between the two and not at these records' narrower limits, were 51% off on average (2.25 eV, and at worst 101% too high, for Mo in MoSi₂) for 10 cases in TiC, ZrC, NbC, NiAl, MoSi₂, TiSi₂, CoSi₂ and TiN, and 9 were too high. That misses our mark for the values. The other functionals erred alike. The cell's size and the search's limits explain a part. The rest, which wasn't tested, is probably that real samples are off stoichiometry, and diffuse by clusters of defects or along boundaries. So diffusion in a real film may be many decades faster. The barrier wasn't checked apart from the other terms. In tests, a final mesh 1.6 times as dense moved 9 barriers by 0.01 eV on average (0.4% of their size, and 0.03 eV at most), and 21 vacancies' formation energies by 0.03 eV on average (1.4% of their size, and 0.13 eV at most). Cells of twice the size moved 14 barriers by 0.09 eV on average (3.0% of their size, and 0.39 eV at most), and 12 vacancies' formation energies by 0.07 eV on average (2.3% of their size, and 0.29 eV at most). VASP in our DFT code's place moved 7 barriers by 0.01 eV on average (0.3% of their size, and 0.02 eV at most), and 4 vacancies' formation energies by 0.01 eV on average (0.3% of their size, and 0.02 eV at most). The search can miss a lower path or form. Of 53 routes that a test searched again, twice as hard and with other potentials, 4 ended with a saddle or a resting form over 0.1 eV lower, and 2 with one that much higher, by up to 23% of the barrier. Binding energies are less sure in proportion. The denser mesh moved 7 of them by 0.03 eV on average (9% of their size, and 0.06 eV at most), and the larger cells moved 10 by 0.04 eV (10%, and 0.14 eV at most).", "host": {"name": "ZrSi₂", "structure": "ZrSi₂ type (C49)", "space_group": "Cmcm (63)", "r²SCAN lattice constants, Å": [3.688, 14.868, 3.666], "r²SCAN bulk modulus, GPa": 133, "supercell": "120 sites, at least 13.93 Å from their images", "formation energy, eV per atom": {"r²SCAN": -0.66, "PBEsol": -0.76, "RPBE": -0.63, "optB86b-vdW": -0.67}, "r²SCAN mean Bader charges, e": {"Zr": 1.44, "Si": -0.72}, "r²SCAN chemical potentials, in eV from the pure elements'": {"Zr-rich (where Si vacancies cost nothing)": {"Zr": -0.4, "Si": -0.79}, "Si-rich": {"Zr": -1.99, "Si": 0.0}}}, "values": {"migration barrier, eV": {"r²SCAN": 1.34, "PBEsol": 1.16, "RPBE": 1.15, "optB86b-vdW": 1.12}, "vacancy's formation energy, eV": {"against pure Si": {"r²SCAN": 0.79, "PBEsol": 1.18, "RPBE": 0.83, "optB86b-vdW": 1.02}, "Zr-rich (where Si vacancies cost nothing)": {"r²SCAN": 0.0, "PBEsol": 0.04, "RPBE": 0.0, "optB86b-vdW": 0.02}, "Si-rich": {"r²SCAN": 0.79, "PBEsol": 1.18, "RPBE": 0.83, "optB86b-vdW": 1.02}}, "activation energy with equilibrium vacancies, eV": {"Zr-rich (where Si vacancies cost nothing)": {"r²SCAN": 1.43, "PBEsol": 1.29, "RPBE": 1.23, "optB86b-vdW": 1.22}, "Si-rich": {"r²SCAN": 2.22, "PBEsol": 2.43, "RPBE": 2.06, "optB86b-vdW": 2.22}}, "binding energy of the lowest pair, eV": {"r²SCAN": -0.08, "PBEsol": -0.08, "RPBE": -0.08, "optB86b-vdW": -0.08}, "activation energy at a fixed concentration of vacancies, eV": {"r²SCAN": 1.43, "PBEsol": 1.24, "RPBE": 1.23, "optB86b-vdW": 1.2}, "the path's highest hop that moves the guest": {"in which": "the guest moves 2.39 Å", "its top over the lowest pair, eV": {"r²SCAN": 1.02, "PBEsol": 0.85, "RPBE": 0.86, "optB86b-vdW": 0.83}}, "directions": "That barrier is for travel along [0 0 1] or any equivalent. A vacancy that goes further than 5.1 Å from the guest wasn't tried, and might open more directions at that barrier.", "migration barrier within the (0 1 0) plane or any equivalent (an upper bound), eV": {"r²SCAN": 1.36, "PBEsol": 1.17, "RPBE": 1.16, "optB86b-vdW": 1.13}, "migration barrier in all three dimensions (an upper bound), eV": {"r²SCAN": 2.08, "PBEsol": 2.01, "RPBE": 1.94, "optB86b-vdW": 1.99}, "agreement": "r²SCAN, PBEsol, RPBE and optB86b-vdW put the migration barrier from 1.12 to 1.34 eV, a spread of 16% of r²SCAN's value."}, "rates": {"about": "Each is log₁₀ of a rate in s⁻¹, as ν exp(−E/kT) with that functional's energy. ν is 4.6 THz, the frequency in a sine-shaped well of the limiting hop's r²SCAN height, length and mass. That leaves out the entropy and the number of equivalent hops, which can add two or more decades, and an error of 0.1 eV is 0.75 decades at 400 °C.", "one pair's passages over the highest saddle": {"100 °C": {"r²SCAN": -5.5, "PBEsol": -3.0, "RPBE": -2.9, "optB86b-vdW": -2.5}, "400 °C": {"r²SCAN": 2.6, "PBEsol": 4.0, "RPBE": 4.0, "optB86b-vdW": 4.3}, "800 °C": {"r²SCAN": 6.3, "PBEsol": 7.2, "RPBE": 7.3, "optB86b-vdW": 7.4}}}, "the lowest form, in r²SCAN": {"form": "The guest is on a site of Si, 0.01 Å from its centre. Empty site: Si (5.1 Å from the guest).", "guest's nearest atoms' distances, Å": {"Si": [2.61, 2.62, 2.63, 2.63], "Zr": [2.87, 2.87, 2.88, 2.88]}, "guest's Bader charge, e": 0.9, "guest's Bader volume, Å³": 11.6, "guest's moment, μB": 0.0, "relaxation volume, Å³": -2.7, "atoms around the guest (x y z from it, Å)": "Si 1.86 -0.01 -1.83; Si -1.86 -0.01 1.85; Si -1.87 -0.02 -1.84; Si 1.88 0.03 1.85; Zr 1.87 2.17 -0.02; Zr -1.89 2.17 0.01; Zr -0.01 -2.18 1.88; Zr -0.01 -2.18 -1.88; Si 0.00 2.87 -1.81; Si 1.81 -2.90 0.00; Si 0.04 2.90 1.82; Si -1.84 -2.91 -0.01"}, "the highest saddle, in r²SCAN": {"on a hop in which": "an atom of Si moves 2.58 Å", "that atom's nearest atoms' distances, Å": {"Zr": [2.62, 2.62], "Al": [2.8], "Si": [2.86, 2.9, 2.91, 3.04, 3.13]}, "guest's nearest atoms' distances, Å": {"Si": [2.6, 2.63, 2.71, 2.8, 3.29, 3.29], "Zr": [2.86, 2.86, 2.91, 2.94]}, "guest's Bader charge, e": 0.73, "guest's Bader volume, Å³": 13.1, "guest's moment, μB": 0.0, "relaxation volume, Å³": 0.6, "atoms around the guest (x y z from it, Å)": "Si 1.91 -0.03 -1.76; Si -1.80 -0.01 1.92; Si 1.91 -0.03 1.91; Si -2.69 -0.01 -0.79; Zr 0.12 -2.22 -1.80; Zr -1.76 2.25 0.16; Zr 1.97 2.15 0.09; Zr 0.09 -2.19 1.96; Si -1.77 -2.77 0.07; Si 0.06 2.81 -1.72; Si 0.11 2.90 1.93; Si 1.91 -2.93 0.09"}, "path": {"about": "Energies here are r²SCAN's with the quicker settings, over form A, which is the lowest with the final ones. These hops can be repeated without end, and each round advances the guest by 1.83 Å along [0 0 1] on average.", "forms": {"A": {"energy, eV": 0.0, "form": "The guest is on a site of Si, 0.01 Å from its centre. Empty site: Si (5.1 Å from the guest)."}, "B": {"energy, eV": 0.5, "form": "The guest is on a site of Si, 0.02 Å from its centre. Empty site: Si (3.7 Å from the guest)."}, "C": {"energy, eV": 0.59, "form": "The guest is on a site of Si, 0.1 Å from its centre. Empty site: Si (2.5 Å from the guest)."}}, "hops": [{"from": "B", "to": "C", "in which": "an atom of Si moves 2.58 Å", "top, eV": 1.33}, {"from": "C", "to": "C", "in which": "the guest moves 2.39 Å", "top, eV": 1.0}, {"from": "C", "to": "B", "in which": "an atom of Si moves 2.58 Å", "top, eV": 1.33}]}, "run_times": ["r²SCAN relaxation of the perfect supercell, in our DFT code (120 atoms): 83 s on 16 vCPUs (AMD EPYC).", "r²SCAN single points at the full cutoff, on the fine mesh with a search for lower electronic states, and on the coarse mesh, in our DFT code, 9 runs (119 to 120 atoms): 26 to 43 s each on one H100.", "single points in PBEsol, RPBE, optB86b-vdW, in our DFT code, 4 runs (119 to 120 atoms): 9 to 32 s each on one H100.", "relaxations of a reference crystal or molecule in each functional, in our DFT code, 8 runs (1 to 8 atoms): 5 to 55 s each on 8 vCPUs (AMD EPYC, Intel Xeon).", "a search for forms and paths with the learned potential PET-MAD-S 1.6, which only proposes structures (119 atoms): 737 s on 8 vCPUs (AMD EPYC).", "a stretch of the search for the lowest path, which is many r²SCAN relaxations and elastic bands, in our DFT code (119 atoms): 156 s on one H100.", "a search for single sites' forms with the learned potential PET-MAD-S 1.6, which only proposes structures, 2 runs (119 to 120 atoms): 216 to 481 s each on 4 vCPUs (AMD EPYC, Intel Xeon).", "r²SCAN relaxations of one site, in our DFT code, 2 runs (119 to 120 atoms): 143 to 427 s each on 8 vCPUs (AMD EPYC, AMD EPYC 9755)."]}